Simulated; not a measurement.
{"formula": "LaYSb", "space_group": "I4/mmm", "property": "optical response and colour of a metal", "method": {"name": "r²SCAN+rVV10", "program": "dft", "known_error": "In our tests on 21 metals, its reflectance near 633 nm missed the measured one by 4 percentage points in the median, but by 19 to 28 in copper, TiN and AuAl₂, and in an earlier test by 38 in VN."}, "notes": ["The spectrum is that of independent particles, without local fields or spin–orbit coupling. The free electrons' damping isn't calculated, but taken as 0.1 eV. The transitions between bands are smeared by 0.1 eV, and their lifetimes, which would smooth peaks and dips, are left out.", "A reflectance is a flat surface's at normal incidence, and the colour is that of its mirror reflection in daylight. They and ε are means over polarisations. The film is free-standing and has that mean ε, and the sunlight is AM1.5G. The sphere is far smaller than the wavelength, and a value for a range is a mean over photon energy.", "These are the figures of the magnetic order that is given, and can change much with that order. The plasma energy and colour can be far off if the moments are false. r²SCAN+rVV10 misplaces the f levels of La, so the transitions from or to them are unreliable.", "The lowest plasmon is taken as the first energy at which ε₁ rises through zero with an ε₂ under 2, or under 5 if that zero is sharp. The strongest peak of energy loss can lie far higher. Over 8 eV ε₁ often grazes zero, so the plasmon can be many eV wide, and another zero could have counted. Its energy hasn't been tested against measurement."], "caution": "The crystal's structure or ground state is in some doubt; see the notes after the results.", "values": {"unscreened_plasma_energy_of_free_electrons_eV": 3.48, "least_unscreened_plasma_energy_over_polarisations_eV": 2.0, "polarisation_of_plasmon_and_onset": "across c", "lowest_plasmon_eV": 13.03, "interband_onset_eV": null, "reflectance_percent": {"450 nm": 39, "550 nm": 43, "633 nm": 49, "650 nm": 50}, "permittivity_at_633_nm": {"ε1": 1.9, "ε2": 13}, "interband_ε2": {"0.5 eV": 54, "0.75 eV": 26, "1 eV": 24, "1.25 eV": 17, "1.5 eV": 13, "2 eV": 12, "3 eV": 9.4, "5 eV": 10}, "colour_CIELAB": {"L*": 72, "a*": 3, "b*": 6, "C*": 6}, "sunlight_absorbed_by_an_opaque_piece_percent": 49, "daylight_through_a_10_nm_film_percent": 36, "width_of_hyperbolic_range_eV": 0.0, "absorption_of_a_small_sphere_in_water_um2_per_um3": {"400 to 700 nm": 19, "700 to 1350 nm": 6.9}, "mean_interband_ε2_from_800_to_2500_nm": 24}, "structure": {"cell": {"a": 4.452, "c": 17.725}, "sites": [["La", "4c", 0, 0.5, 0], ["Y", "4e", 0, 0, 0.1806], ["Sb", "4e", 0, 0, 0.355]], "relaxed_in": "r²SCAN+rVV10", "starting_structure": "a calculated one from the Alexandria database"}, "ground_state": {"method": "r²SCAN+rVV10", "program": "dft", "energy_above_hull_meV_per_atom": 23, "magnetic_order": "ferromagnetic", "kind_of_order_is_decided_in_this_method": false}, "notes_on_the_results": {"notes": ["The free electrons' plasma energy is 3.48 eV (4.0 across c and 2.0 along c). The plasmon is given for light polarised across c, where the crystal conducts best. That polarisation's ε₁ first rises through zero at 2.38 eV, but with an ε₂ of 8.5 that is too damped to count as a plasmon. The lowest zero that is sharp, or has little loss, is the plasmon at 13.03 eV.", "Up to 8 eV, the mean ε₂ of the transitions between bands has a local peak of 11 at 4.6 eV. For light polarised across c, the ε₂ of the transitions between bands is already over 1 at 0.3 eV, the lowest energy that is looked at, so no onset is given. A clear window, in which it stays under 1 just above the plasmon, is looked for only where the plasmon lies under 5 eV.", "At 633 nm, by axis, ε is −3.6 + 11i across c and 13 + 15i along c. Depending on the polarisation, it reflects 52% across c and 44% along c, a contrast of 8 points.", "The absorption of a small sphere of it in water has no strong, clear peak between 0.5 and 5 eV, but rises to 51 μm² per μm³ by 5 eV. The sphere's plasmon needs ε₁ near −3.5 and a small ε₂.", "From 0.58 eV to 2.38 eV, ε₁ is negative for one polarisation and positive for another, and that is the widest of several such stretches. But to count as hyperbolic it has to be larger in size than ε₂ in both, and no such range is 0.05 eV wide. Within that stretch it comes nearest at 1.36 eV, where ε is −11 + 17i across c and 10 + 12i along c.", "The remaining notes are on the crystal's structure and ground state.", "Another structure of this formula, one built by analogy with a form of LaScSb, in space group I4/mmm too but with its atoms arranged differently, lies 21 meV per atom below the crystal.", "The magnetic order is undecided, since the lowest states are too close to rank with confidence. DFT often gives a metal weak moments that the real one lacks, so this one's may not be real."]}, "run_times": {"this_property": ["r²SCAN+rVV10 single point with independent-particle optics (6 atoms, 512 k-points, 121 bands, k·p interpolation between the k-points, spin-polarised): 1.9 min on 4 vCPUs (AMD EPYC)."]}}